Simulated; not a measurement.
{"formula": "Cs2LaNdSe4", "space_group": "P2/m", "property": "relaxed structure and formation energy", "method": {"name": "r²SCAN+rVV10", "program": "our DFT code"}, "notes": ["A learned potential took the relaxation's first steps, and DFT finished it. No distortion of lower symmetry was looked for, except any that an order of spins or orbitals brings, so the crystal may be unstable against one.", "The hull is built from a list of measured and predicted phases of these elements, in the same method. Most of those were relaxed by a learned potential and then loosely by DFT, which in a few left the potential's cell as it was.", "A label such as Cs1 counts that element's sites, in the structure's order.", "The formation energy is relative to bcc Cs, double hcp La, double hcp Nd and trigonal Se.", "Our list of phases has no other structure of this formula, so none was compared.", "Nd is calculated as trivalent, with its 4f electrons held in the core, so their moment and levels are left out. Its PAW file is pslibrary's, regenerated with an added f projector that was set by agreement with VASP.", "Holding 4f in the core leaves false steps in formation energy from one lanthanide to the next. The energy above the hull mostly cancels these steps. A frozen 4f shell overstates the lanthanides' contraction. In our r²SCAN tests against measured cells, insulators' volumes were typically 2% too large with Pr or Nd and 1 to 2% too small with Dy to Tm, against 0.5% too large with Y, La or Lu.", "The gap in r²SCAN+rVV10 is usually too narrow, but the 4f levels that are left out, above all Pr's and Tb's, can really lie inside a wide gap, and make the real one narrower still."], "values": {"formation_energy_eV_per_atom": -2.062, "energy_above_hull_meV_per_atom": 2, "band_gap_eV": 2.26, "gap_is_direct": true, "least_direct_gap_eV": 2.26, "density_g_per_cm3": 5.14, "volume_Å3_per_atom": 34.96, "magnetic_order_without_4f_moments": "none", "dimensions_of_bonding": 3, "is_polar": false, "nearest_neighbours_Å": {"Nd–Se": 2.98, "La–Se": 3.02, "Cs–Se": 3.59}, "neighbours": {"Cs1": "6 Se (4 at 3.62 and 2 at 3.63 Å) [CsSe₆ octahedron, angles 75 to 105°]", "Cs2": "6 Se at 3.59 Å", "La": "6 Se (4 at 3.02 and 2 at 3.03 Å) [LaSe₆ octahedron, angles 85 to 95°]", "Nd": "6 Se (2 at 2.98 and 4 at 2.99 Å) [NdSe₆ octahedron, angles 85 to 95°]", "Se1": "1 Nd at 2.98 Å, 2 La at 3.02 Å and 3 Cs (2 at 3.59 and 1 at 3.63 Å)", "Se2": "2 Nd at 2.99 Å, 1 La at 3.03 Å and 3 Cs (1 at 3.59 and 2 at 3.62 Å)"}, "lowest_mixture_of_other_formulas": [{"formula": "CsLaSe2", "space_group": "R-3m", "share_of_atoms": 0.5, "formation_energy_eV_per_atom": -2.095, "structure_is_by_analogy": true}, {"formula": "CsNdSe2", "space_group": "P6_3/mmc", "share_of_atoms": 0.5, "formation_energy_eV_per_atom": -2.032, "structure_is_by_analogy": true}], "energy_above_that_mixture_meV_per_atom": 2}, "structure": {"cell": {"a": 7.625, "b": 4.402, "c": 8.711, "beta": 106.95}, "sites": [["Cs", "1a", 0, 0, 0], ["Cs", "1e", 0.5, 0.5, 0], ["La", "1f", 0, 0.5, 0.5], ["Nd", "1g", 0.5, 0, 0.5], ["Se", "2m", 0.235, 0, 0.6932], ["Se", "2n", 0.2729, 0.5, 0.3077]], "relaxed_in": "r²SCAN+rVV10", "before_relaxation": {"source": "a calculated one from the Alexandria database", "space_group": "P2/m", "cell": {"a": 7.71, "b": 4.451, "c": 8.781, "beta": 107}, "sites": [["Cs", "1a", 0, 0, 0], ["Cs", "1e", 0.5, 0.5, 0], ["La", "1f", 0, 0.5, 0.5], ["Nd", "1g", 0.5, 0, 0.5], ["Se", "2m", 0.2337, 0, 0.6909], ["Se", "2n", 0.2732, 0.5, 0.3096]]}}, "notes_on_the_results": {"notes": ["Through its 6 Se, La shares edges with 2 La and 4 Nd. Through its 6 Se, Nd shares edges with 4 La and 2 Nd. That count leaves out Cs.", "No moments survive from a start with parallel spins.", "The band gap is direct, at Γ. The conduction bands are as low at the zone-boundary point k = (0.5, 0.5, −0.5), to within 0.01 eV. Here k is in the reciprocal axes of the conventional cell."], "on_the_method": {"known_error": "On compounds with a large volume per atom in our tests, it missed measured formation enthalpies by 0.06 eV per atom and volumes by 1.7% on average. Its competing phases and elements may have used any of our builds. Put on one zero, their energies agreed within 0.13 meV per atom in nine of ten, but about one magnetic run in fifty ended in another state."}}, "run_times": {"relaxation_and_ground_state": ["The learned potential PET-OMat, first guess at the structure, which DFT may not use (8 atoms): 7 s on 4 vCPUs (Intel Xeon).", "Our DFT code, r²SCAN+rVV10 single point, 2 runs (8 atoms): 17 s (32 k-points, spin-polarised) and 37 s (140 k-points) on 4 vCPUs (Intel Xeon).", "Our DFT code, r²SCAN+rVV10 relaxation (8 atoms, 32 k-points, 6 steps): 20 s on 4 vCPUs (Intel Xeon).", "Our DFT code, r²SCAN+rVV10 single point with band energies (8 atoms, 36 k-points, bands at 96 k-points): 11 s on 16 vCPUs (Intel Xeon).", "Our DFT code, r²SCAN+rVV10 single point with band energies (8 atoms, 36 k-points, bands at 21 k-points): 22 s on 4 vCPUs (Intel Xeon).", "Together these used 9.8 vCPU-minutes."]}}